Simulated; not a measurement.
{"formula": "La4ZnSe3", "space_group": "I4/mmm", "property": "optical response and colour of a metal", "method": {"name": "r²SCAN+rVV10", "program": "dft", "known_error": "In our tests on 21 metals, its reflectance near 633 nm missed the measured one by 4 percentage points in the median, but by 19 to 28 in copper, TiN and AuAl₂, and in an earlier test by 38 in VN."}, "notes": ["The spectrum is that of independent particles, without local fields or spin–orbit coupling. The free electrons' damping isn't calculated, but taken as 0.1 eV. The transitions between bands are smeared by 0.1 eV, and their lifetimes, which would smooth peaks and dips, are left out.", "A reflectance is a flat surface's at normal incidence, and the colour is that of its mirror reflection in daylight. They and ε are means over polarisations. The film is free-standing and has that mean ε, and the sunlight is AM1.5G. The sphere is far smaller than the wavelength, and a value for a range is a mean over photon energy. The dip is the lowest clear local minimum from 390 to 750 nm, and its place is only rough.", "r²SCAN+rVV10 misplaces the f levels of La, so the transitions from or to them are unreliable.", "The lowest plasmon is taken as the first energy at which ε₁ rises through zero with an ε₂ under 2, or under 5 if that zero is sharp. The strongest peak of energy loss can lie far higher. Over 8 eV ε₁ often grazes zero, so the plasmon can be many eV wide, and another zero could have counted. Its energy hasn't been tested against measurement."], "values": {"unscreened_plasma_energy_of_free_electrons_eV": 2.22, "least_unscreened_plasma_energy_over_polarisations_eV": 2.07, "polarisation_of_plasmon_and_onset": "along c", "lowest_plasmon_eV": 11.52, "interband_onset_eV": null, "reflectance_percent": {"450 nm": 19, "550 nm": 36, "633 nm": 45, "650 nm": 46}, "permittivity_at_633_nm": {"ε1": -2.2, "ε2": 8.1}, "dip_in_reflectance": {"wavelength_nm": 440, "reflectance_percent": 19}, "interband_ε2": {"0.5 eV": 42, "0.75 eV": 26, "1 eV": 22, "1.25 eV": 17, "1.5 eV": 13, "2 eV": 7.6, "3 eV": 3.9, "5 eV": 6.5}, "plasmonic_quality_−ε1/ε2_at_633_nm": 0.27, "colour_CIELAB": {"L*": 67, "a*": 3, "b*": 24, "C*": 24}, "sunlight_absorbed_by_an_opaque_piece_percent": 54, "daylight_through_a_10_nm_film_percent": 56, "width_of_hyperbolic_range_eV": 0.0, "absorption_of_a_small_sphere_in_water_um2_per_um3": {"400 to 700 nm": 27, "700 to 1350 nm": 9.9}, "mean_interband_ε2_from_800_to_2500_nm": 22}, "structure": {"cell": {"a": 6.113, "c": 12.249}, "sites": [["La", "4c", 0, 0.5, 0], ["La", "4e", 0, 0, 0.2523], ["Zn", "2a", 0, 0, 0], ["Se", "2b", 0, 0, 0.5], ["Se", "4d", 0, 0.5, 0.25]], "relaxed_in": "r²SCAN+rVV10", "starting_structure": "a calculated one from the Alexandria database"}, "ground_state": {"method": "r²SCAN+rVV10", "program": "dft", "energy_above_hull_meV_per_atom": 14, "magnetic_order": "none"}, "notes_on_the_results": {"notes": ["The free electrons' plasma energy is 2.22 eV (2.1 across c and 2.5 along c). The plasmon is given for light polarised along c, where the crystal conducts best. That polarisation's ε₁ first rises through zero at 2.13 eV, but with an ε₂ of 6.0 that is too damped to count as a plasmon. The lowest zero that is sharp, or has little loss, is the plasmon at 11.52 eV.", "Up to 8 eV, the mean ε₂ of the transitions between bands has a local peak of 7.5 at 5.2 eV. For light polarised along c, the ε₂ of the transitions between bands is already over 1 at 0.3 eV, the lowest energy that is looked at, so no onset is given. A clear window, in which it stays under 1 just above the plasmon, is looked for only where the plasmon lies under 5 eV.", "At 633 nm, by axis, ε is −3.0 + 8.6i across c and −0.63 + 7.1i along c. Depending on the polarisation, it reflects 49% across c and 39% along c, a contrast of 10 points.", "Between 0.5 and 5 eV, a small sphere of it in water absorbs with its most prominent peak at 2.32 eV, where its cross-section for each volume is 36 μm² per μm³ and ε is −1.2 + 4.9i for the polarisation that absorbs most. The sphere's plasmon needs ε₁ near −3.5 and a small ε₂.", "From 6.76 eV to 7.44 eV, ε₁ is negative for one polarisation and positive for another, and that is the widest of several such stretches. But to count as hyperbolic it has to be larger in size than ε₂ in both, and no such range is 0.05 eV wide. Within that stretch it comes nearest at 7.12 eV, where ε is 0.83 + 6.0i across c and −0.58 + 5.9i along c."]}, "run_times": {"this_property": ["r²SCAN+rVV10 single point with independent-particle optics (8 atoms, 245 k-points, 164 bands, k·p interpolation between the k-points): 76 s on 4 vCPUs (AMD EPYC)."]}}